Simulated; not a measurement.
{"formula": "Ag5Cl5F2", "space_group": "C2/m", "property": "magnetic ground state among collinear orders", "method": {"name": "r²SCAN", "program": "dft", "known_error": "On oxides and halides that come out as metals without a U in our tests, it told rightly whether a magnet has a net moment or is an antiferromagnet in 25 of 44, and gave moments to 32 of 38 that have no magnetic order. Its competing phases and elements may have used any of our builds. Put on one zero, their energies agreed within 0.13 meV per atom in nine of ten, but about one magnetic run in fifty ended in another state."}, "notes": ["The moments are spins alone, and a site's is that within a sphere whose radius is about 0.4 of its atom's shortest bond.", "A label such as Ag1 counts that element's sites, in the structure's order.", "Without a U, r²SCAN can turn an insulating oxide or halide with moments into a metal.", "r²SCAN can give a metal moments that are too large, or that the real one lacks, and can choose the wrong order."], "caution": "Some of these results are doubtful; see the notes after them.", "values": {"magnetic_order": "antiferromagnetic", "kind_of_order_is_decided_in_this_method": true, "net_moment_μB_per_formula_unit": 0.0, "site_moments_μB": {"Ag1": [0.37, -0.37], "Cl3": [0.22, -0.22]}, "list_of_orders": [{"order": "the ground state's order (spins opposed in none of the Ag1–Ag1 pairs at 3.65 Å, all at 6.64 Å and none at 10.68 Å)", "energy_meV_per_magnetic_atom": -13.9}, {"order": "parallel spins", "energy_meV_per_magnetic_atom": 0}, {"order": "spins opposed in none of the Ag1–Ag1 pairs at 3.65 Å, none at 6.64 Å and all at 10.68 Å", "energy_meV_per_magnetic_atom": 0.7}, {"order": "spins opposed in half of the Ag1–Ag1 pairs at 3.65 Å, 3/4 at 6.64 Å and none at 10.68 Å", "energy_meV_per_magnetic_atom": 1.4}, {"order": "spins opposed in all of the Ag1–Ag1 pairs at 3.65 Å, half at 6.64 Å and all at 10.68 Å", "energy_meV_per_magnetic_atom": 13.3}]}, "structure": {"cell": {"a": 12.761, "b": 3.653, "c": 10.675, "beta": 85.82}, "sites": [["Ag", "2a", 0, 0, 0], ["Ag", "4i", 0.118, 0, 0.6028], ["Ag", "4i", 0.3754, 0, 0.7462], ["Cl", "2d", 0, 0.5, 0.5], ["Cl", "4i", 0.2501, 0, 0.3388], ["Cl", "4i", 0.3665, 0, 1.0043], ["F", "4i", 0.0173, 0, 0.2348]], "relaxed_in": "r²SCAN", "starting_structure": "a calculated one from the Alexandria database"}, "ground_state": {"method": "r²SCAN", "program": "dft", "energy_above_hull_meV_per_atom": 21}, "notes_on_the_results": {"notes": ["By their coarse meshes of k-points, the list's energies can be several meV off.", "Spins are parallel out to 3.65 Å, and opposed in all of the Ag1–Ag1 pairs at 6.64 Å and in none at 7.31 Å. The spins form alternating (100) layers, 6.4 Å apart.", "This is the lowest state found from 19 collinear starts. The list's distances and energies, per magnetic atom, are from rougher runs with fewer k-points, on the structure relaxed from parallel spins. With the full k-points, and relaxed only where that promised a gain, this state lies 11.0 meV per magnetic atom below parallel spins. Relaxing this order promised next to no gain, so its structure is the one to which the parallel start relaxed. The list leaves out further states, from +13.3 up. The atoms that count as magnetic here are 1/5 of the Ag."]}}